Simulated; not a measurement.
{"formula": "ZrSiO4", "space_group": "I4_1/a", "property": "point defect", "of": {"defect": "F on O's site"}, "method": {"name": "HSE06 supercell at one k-point, with the atoms held where r²SCAN left them after a search in PBEsol, and corrected for its size", "program": "VASP 6.6.1, with our DFT code for the band gap and the permittivities, and pydefect 0.10.1 for the correction", "known_error": "Twenty donors' levels were 0.13 eV from measured ones on average, but the eight deeper than 0.1 eV were 0.3 off and the worst 1.2."}, "notes": ["Charges from +1 to −1 were calculated, in a supercell of 96 atoms whose images lie 9.5 Å apart. There, at one mean-value k-point, away from Γ, VASP relaxed eight defect structures with PBEsol, and then, with r²SCAN, the best at each charge that the defect held. A relaxation stops, often at its first step in the second functional, once it is predicted to gain under 4 meV more in the first or 8 meV in the second, and that gain is counted. One that runs out of steps may have up to 50 meV left. The size correction (after Kumagai and Oba) uses a static permittivity of 13.6 to 15.6 by axis.", "Only the nearest neighbours are listed, so longer bonds may be left out.", "The remaining notes are on the crystal's structure and ground state.", "The measured crystal that matches it was made under high pressure, and may be only metastable at normal pressure.", "A real form can lie above another if it is made at high pressure or temperature. DFT can also misrank two forms, as r²SCAN puts rutile above anatase, and hcp Co above bcc.", "The gap in r²SCAN is typically 20 to 30% too narrow, by our tests."], "caution": "Some of these results are doubtful; see the notes after them.", "values": {"host_band_gap_eV": 5.98, "stable_charges": [1, 0], "further_charges_may_be_stable": true, "transition_levels": [{"charges": "+1/0", "above_valence_band_eV": 5.21, "below_conduction_band_eV": 0.77}]}, "structure": {"origin_choice": 2, "cell": {"a": 4.739, "c": 10.534}, "sites": [["Zr", "4a", 0, 0.25, 0.125], ["Si", "4b", 0, 0.25, 0.625], ["O", "16f", 0.1569, 0.0087, 0.2977]], "relaxed_in": "r²SCAN", "starting_structure": "a measured one from the Crystallography Open Database"}, "ground_state": {"method": "r²SCAN", "program": "our DFT code", "energy_above_hull_meV_per_atom": 69, "magnetic_order": "none"}, "notes_on_the_results": {"notes": ["VASP then ran HSE06 on two of the defect's structures and on the perfect cell, with the atoms held. Those are the states that were stable in r²SCAN or might become so, and the hybrid hasn't tested any other charge. The valence-band top is the perfect cell's highest level, moved by r²SCAN's step from its k-point to the true top, and the gap of 6.0 eV is HSE06's by our DFT code.", "As the Fermi level rises through the gap, the defect's charge goes from +1 to 0. (+1/0) lies 5.21 eV above the valence-band top and 0.77 eV below the conduction-band bottom. No negative state was found to be stable in the gap (but no starting structure put a second electron into the first one's distortion).", "Counting from the valence-band top, the study from r²SCAN's energies, in the same gap, has (+1/0) at 4.76 eV. That study's energy at a charge of 0 isn't plain r²SCAN's, whose self-interaction tends to spread a carrier. The trapped electron's energy is taken from its orbital, as calculated in the same structure without that carrier.", "At a charge of +1, it has 1 Si at 1.81 Å and 2 Zr at 2.32 to 2.54 Å, where O had 1 Si at 1.65 Å and 2 Zr at 2.15 to 2.27 Å, and lies 0.3 Å off the site. At a charge of 0, with one unpaired electron and 91% of the atoms' spin on one Zr, it has 1 Si at 1.77 Å and 2 Zr at 2.36 to 2.49 Å, where O had 1 Si at 1.65 Å and 2 Zr at 2.15 to 2.27 Å, and lies 0.3 Å off the site.", "With self-interaction taken out, the study in r²SCAN traps an electron 1.22 eV from the conduction-band bottom, at a charge of 0. Methods can differ by half an eV or more on such a carrier, even on one structure.", "At a charge of −1 the extra electrons spread widely from each of the search's usual starting structures that settled in PBEsol, whose conduction band lies too low. So three distorted starting structures were relaxed again at a k-point where that band lies 0.08 eV higher. The lowest structure that kept those electrons localised was relaxed in r²SCAN at the usual k-point, and kept them there too.", "HSE06 often makes so wide a gap too narrow, by a few tenths of an eV or, in the widest, by over 2 eV, so levels may lie further from one edge or both than is given, and one just inside the true gap may be missed.", "The remaining notes are on the crystal's structure and ground state.", "The crystal lies 69 meV per atom above another structure of this formula, a measured one (COD 9005518) in space group I4_1/amd."]}, "run_times": {"this_property": ["Our DFT code, r²SCAN single point (12 atoms, 75 k-points): 5 s on 4 vCPUs (AMD EPYC).", "Our DFT code, HSE06 single point with band energies (12 atoms, 4×4×4 k-mesh, bands at 2 k-points): 21 s on 16 vCPUs (AMD EPYC).", "Our DFT code, r²SCAN single point with band energies (12 atoms, 147 k-points, bands at 4 k-points): 6 s on 4 vCPUs (AMD EPYC).", "Our DFT code, r²SCAN DFPT Γ-point phonons, permittivity and Born charges with their ground state (12 atoms, 75 k-points, further k-points of its own for the field's response): 12 s on 16 vCPUs (AMD EPYC).", "pydefect, finite-size charge corrections, 16 runs: 2 to 5 s each on 4 vCPUs (AMD EPYC), summing to 47 s.", "Its runs, timed or not, include those on the perfect crystal, and the semilocal search for the defect's structures."]}}